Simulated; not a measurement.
{"what": "the Ti 2p and O 1s XPS lines at a defect", "defect": "Ti in place of Zr", "place": "3.1 Å from the electrode's outer plane at interface 1, in the monoclinic ZrO₂", "stack": "monoclinic ZrO₂(010) between TiN(001) electrodes with 5.5 more O per nm²", "series": ["XPS lines: Impurities in place of the oxide's cation at interface 1, in a stack of monoclinic ZrO₂(010) between TiN(001) electrodes with 5.5 more O per nm², by the element"], "model": "The clean cell has 300 atoms and an area of 108 Å², with sides of 10.7 and 10.8 Å. It repeats the electrode and the oxide with no vacuum, so it's a shorted capacitor with two interfaces, whose outer planes of metal are 22.0 Å apart. The electrode is 5 atomic planes of rock-salt TiN(001). It's strained by +3.3% and −2.3% in the plane, to fit the oxide, which has r²SCAN's lattice. The oxide has 6 O atoms beyond its formula for each interface. From interface 1 to 2, its planes of 8 cations have 14, 16, 16, 16, 16, 16, 16 and 14 O atoms before, between and after them. The learned potential PET-MAD annealed its faces from 2200 K, with springs that kept the electrode whole and the layers from mixing. r²SCAN took the lowest of 3 such stacks, tried 14 local disturbances on it (none of the last round lowered it by over 0.06 eV), and relaxed its atoms and period. It is one model, and a real interface has many structures.", "method": "XPS binding energies by ΔSCF in VASP 6.6.1, with plane waves to 420 eV and PAW potentials, in the meta-GGA r²SCAN, the meta-GGA LAK and the GGA PBEsol, each self-consistent. A binding energy is the total energy with one core electron taken from one atom, less the ground state's, with the atoms held. The valence electrons relax about the hole. The hole is spherical and has no spin, and the other core electrons are frozen, so there are no multiplets, spin–orbit splittings, satellites or widths. The structures were relaxed beforehand in our DFT code's r²SCAN. The runs have the one k-point (¼, ¼, 0), 0.2 eV of Gaussian smearing and no spin. The electron goes to the Fermi level, so the cell stays neutral. The hole's periodic images are removed by this study's own model of a Gaussian charge between grounded plates, with the oxide's calculated optical permittivity. The metal's electrons screen the hole, partly on its own atom, whose gain is counted in the bands within about 1 eV of the Fermi level. Holes are made only in the metal and within about 5.5 Å of it, since in so small a cell a further one and its images can pull the oxide's conduction band down to the Fermi level. The defect has the lowest form that a search found near its site, from starts that were built by rule or proposed by learned potentials. It's named as it was built, and its bonds show what it became. Only a few of the added and near atoms have a hole. Most near ones were picked for a bond to an added atom or for the largest change of their potential in our DFT code, so they aren't typical. The Fermi level sets its charge. Its own images are removed by that model too, with the static permittivity and a charge that is fitted to the far atoms' levels. The PAW files are N, O, Ti_sv and Zr_sv. Where mixing didn't settle, a run went on by direct minimisation, and any error from FEXCP is that first try's.", "known_errors": "Against measurements, this study's HSE06 values (r²SCAN's at metals) were off on average by 0.32 eV (28.4%) in 55 shifts of atoms at interfaces or defects (with the right sign in 50 of the 51 of 0.3 eV or more), 0.33 eV (12.1%) in 16 shifts between layers (with the right sign in 16 of the 16 of 0.3 eV or more) and 0.42 eV (42% of a typical shift of 1 eV) in 38 lines counted from another element's or from a metal's Fermi level. Our marks are 25% with nine right signs in ten for each of the first two groups, and 0.5 eV for the third. By those, the first misses. Without GeO₂'s values, whose miss led us to change Ge's PAW file, the first group was 0.29 eV (26.6%) off, and the first misses. 49 more measured values have no calculated one. A measured peak's assignment to a bonding is itself often inferred, and some were measured on another shell, as Ga's and Ge's 3d. Of the shifts in the first two groups, O's 12 were 0.50 eV (32.1%) off. As a test of the frozen core, HSE06's shifts between gas molecules were set against all-electron ΔSCF in PySCF: Ti 2p was, in one shift, 0.29 eV (7%) too large; O 1s was, on average over 15 shifts, 0.02 eV (1%) off. The oxide's binding energies include this model's interface dipole, and are probably too high: against 18 measurements, such stacks' barriers for electrons in our DFT code's HSE06 were 0.8 eV off on average (25%) with oxidised interfaces and 1.3 eV (42%) with stoichiometric ones, mostly too low. In r²SCAN, in two stacks on Ru, a 4 × 4 mesh of k-points lowered the metal's line by 0.12 to 0.13 eV, which can be most of a metal atom's shift, and six of the oxide's by up to 0.06 eV (6% of a shift of 1 eV). In four stacks, twice the area moved eight of the oxide's lines by −0.07 to +0.12 eV. It raised most those whose hole draws part of an electron into the oxide, as happens where the barrier is low. ", "notes": ["A hole within 3.5 Å of the metal can take much of an electron from it. Its value is then that of this well-screened state, which lies up to about 1 eV under the poorly screened one, may hold only part of the line's intensity, and doesn't count in a mean line. That is so in r²SCAN, LAK and PBEsol for Ti301 with the defect."], "conventions": "A shift is positive where the binding energy is higher, and counts from a layer's mean line in the clean stack: Ti 2p from that of the electrode and O 1s from that of the monoclinic ZrO₂(010). A mean line is that of the layer's regular inner atoms, with their mean initial state and the mean screening of up to three of them. In the oxide they are those 3 to 5.5 Å from the metal, which screens them more than it would a thick film, and so unevenly that this zero is uncertain by a few tenths of an eV. A shift's initial-state part is that of the core's Kohn–Sham level in the ground state, and its final-state part is the rest, which comes from how the hole is screened. Each binding energy is calculated as a difference from the same line in a gas, and put on an absolute scale by the measured Ti 2p₃/₂ at 465.4 eV in TiCl₄ (as given in Kahk, Faraday Discuss., 236, 364, 2022) and O 1s at 539.9 eV in H₂O (as given in Huang, J. Chem. Theory Comput., 20, 7990, 2024). A shift uses no measured value. Bader charges are our DFT code's, in r²SCAN, without the hole. Atoms keep their numbers in the clean stack. A depth counts from the plane that divides two layers, which an interface's own atoms can lie on either side of. Added atoms follow the last. A change is an atom's binding energy with the defect, less its own in the clean stack. Places in Å count from the defect's centre, with z across the layers.", "mean_lines_of_the_clean_stack": [{"line": "Ti 2p", "layer": "electrode", "inner_atoms": 12, "of_which_a_hole_counts_in_the_mean": 1, "shift_eV": "the zero", "Ti 2p₃/₂ binding energy from the Fermi level, eV": {"r²SCAN": 455.04, "LAK": 454.92, "PBEsol": 455.49}, "standard_deviation_of_their_initial_state_shifts_in_PBEsol_eV": 0.02}, {"line": "O 1s", "layer": "monoclinic ZrO₂(010)", "inner_atoms": 32, "of_which_a_hole_counts_in_the_mean": 3, "shift_eV": "the zero", "O 1s binding energy from the Fermi level, eV": {"r²SCAN": 530.52, "LAK": 530.48, "PBEsol": 530.59}, "standard_deviation_of_their_initial_state_shifts_in_PBEsol_eV": 0.24, "part of the line that is screening by the other layers, in the continuum model, eV": -0.26}], "the_same_atoms_in_the_clean_stack": [{"atom": "O138", "place": "4.3 Å into the monoclinic ZrO₂(010) from the electrode's outer plane at interface 1", "bonds_angstrom": {"Zr154": 2.037, "Zr134": 2.107, "Zr130": 2.156}, "bond_angles_degrees": [102, 103, 147], "bader_charge": -1.3, "O 1s shift, eV": {"r²SCAN": -0.51, "LAK": -0.51, "PBEsol": -0.47}, "parts_of_PBEsol's_shift_eV": {"initial_state": -0.43, "final_state": -0.04}, "O 1s binding energy from the Fermi level, eV": {"r²SCAN": 530.01, "LAK": 529.98, "PBEsol": 530.12}, "its_gain_of_electrons_with_the_hole_in_r²SCAN": 0.0}, {"atom": "O289", "place": "1.7 Å into the monoclinic ZrO₂(010) from the electrode's outer plane at interface 1", "bonds_angstrom": {"Ti118": 1.922, "Zr130": 2.034, "Ti105": 2.07}, "bond_angles_degrees": [91, 97, 128], "bader_charge": -1.17, "O 1s shift, eV": {"r²SCAN": -0.82, "LAK": -0.81, "PBEsol": -0.73}, "parts_of_PBEsol's_shift_eV": {"initial_state": -0.1, "final_state": -0.63}, "O 1s binding energy from the Fermi level, eV": {"r²SCAN": 529.71, "LAK": 529.68, "PBEsol": 529.86}, "its_gain_of_electrons_with_the_hole_in_r²SCAN": 0.0}], "with_the_defect": [{"place": "3.0 Å into the monoclinic ZrO₂(010) from the electrode's outer plane at interface 1", "new_bonds_angstrom": {"Ti118–O124": 2.21, "O126–Ti301": 1.92, "O138–Ti301": 1.91, "O142–Ti301": 2.07, "O145–Ti301": 2.11, "O289–Ti301": 1.88, "O293–Ti301": 2.09}, "atoms_with_a_hole": [{"atom": "Ti301", "which": "added", "place": "3.1 Å into the monoclinic ZrO₂(010) from the electrode's outer plane at interface 1", "bonds_angstrom": {"O289": 1.879, "O138": 1.914, "O126": 1.918, "O142": 2.068, "O293": 2.088, "O145": 2.107}, "bader_charge": 2.33, "Ti 2p shift, eV": {"r²SCAN": 1.79, "LAK": 1.86, "PBEsol": 1.57}, "parts_of_PBEsol's_shift_eV": {"initial_state": 1.52, "final_state": 0.05}, "Ti 2p₃/₂ binding energy from the Fermi level, eV": {"r²SCAN": 456.84, "LAK": 456.77, "PBEsol": 457.06}, "its_gain_of_electrons_with_the_hole_in_r²SCAN": 1.15}, {"atom": "O138", "which": "bonded to the added Ti", "place": "4.3 Å into the monoclinic ZrO₂(010) from the electrode's outer plane at interface 1", "bonds_angstrom": {"Ti301": 1.914, "Zr154": 2.066, "Zr134": 2.14}, "bond_angles_degrees": [100, 103, 149], "bader_charge": -1.25, "O 1s shift, eV": {"r²SCAN": -0.41, "LAK": -0.4, "PBEsol": -0.39}, "parts_of_PBEsol's_shift_eV": {"initial_state": -0.11, "final_state": -0.28}, "O 1s binding energy from the Fermi level, eV": {"r²SCAN": 530.11, "LAK": 530.08, "PBEsol": 530.21}, "its_gain_of_electrons_with_the_hole_in_r²SCAN": 0.0, "change_eV": {"r²SCAN": 0.1, "LAK": 0.11, "PBEsol": 0.08}, "parts_of_PBEsol's_change_eV": {"initial_state": 0.32, "final_state": -0.24}}, {"atom": "O289", "which": "bonded to the added Ti", "place": "1.8 Å into the monoclinic ZrO₂(010) from the electrode's outer plane at interface 1", "bonds_angstrom": {"Ti301": 1.879, "Ti118": 1.987, "Ti105": 2.049}, "bond_angles_degrees": [91, 100, 137], "bader_charge": -1.14, "O 1s shift, eV": {"r²SCAN": -0.61, "LAK": -0.59, "PBEsol": -0.55}, "parts_of_PBEsol's_shift_eV": {"initial_state": 0.2, "final_state": -0.75}, "O 1s binding energy from the Fermi level, eV": {"r²SCAN": 529.91, "LAK": 529.89, "PBEsol": 530.04}, "its_gain_of_electrons_with_the_hole_in_r²SCAN": 0.0, "change_eV": {"r²SCAN": 0.21, "LAK": 0.22, "PBEsol": 0.18}, "parts_of_PBEsol's_change_eV": {"initial_state": 0.3, "final_state": -0.12}}], "near_atoms_angstrom": {"Ti301": [0.0, 0.0, 0.0], "O289": [-1.39, 0.31, -1.23], "O138": [0.04, 1.45, 1.25], "O126": [0.71, 1.44, -1.05], "O142": [-1.31, -1.04, 1.22], "O293": [1.25, -1.24, -1.13], "O145": [1.34, -0.84, 1.39], "Ti105": [-0.32, 1.22, -2.72], "O124": [-1.47, -2.3, -1.31], "Zr134": [1.63, 2.62, 0.43], "Zr156": [-0.05, -2.28, 2.39], "Zr135": [2.75, -2.06, 0.09], "N102": [-0.56, -0.91, -3.29], "O150": [-2.64, 1.7, 1.6], "O149": [2.76, 1.56, 1.7], "Ti113": [1.42, -1.26, -3.06], "Ti118": [-2.41, -0.74, -2.57]}, "PBEsol's initial-state changes of the near atoms' lines, with no hole, eV": {"O289 1s": 0.3, "O138 1s": 0.32, "O126 1s": 0.22, "O142 1s": -0.03, "O293 1s": 0.05, "O145 1s": 0.02, "Ti105 2p": 0.03, "O124 1s": 0.0, "Zr134 3d": 0.01, "Zr156 3d": -0.04, "Zr135 3d": 0.14, "N102 1s": -0.15, "O150 1s": 0.02, "O149 1s": 0.03, "Ti113 2p": -0.05, "Ti118 2p": -0.17}}], "agreement_of_the_functionals_on_the_changes": {"margin": 0.1, "all methods": {"on_each_atom's_sign": {"agree": 1, "disagree": 0, "too_close_to_tell": 1}, "on_each_pair's_order": {"agree": 0, "disagree": 0, "too_close_to_tell": 1}}, "LAK against r²SCAN": {"on_each_atom's_sign": {"agree": 1, "disagree": 0, "too_close_to_tell": 1}, "on_each_pair's_order": {"agree": 1, "disagree": 0}, "mean_difference": 0.01, "mean_absolute_difference_as_percent_of_the_mean_size": 6.5, "mean_absolute_difference_in_changes_between_atoms_as_percent_of_their_mean_size": 0.0}, "PBEsol against r²SCAN": {"on_each_atom's_sign": {"agree": 1, "disagree": 0, "too_close_to_tell": 1}, "on_each_pair's_order": {"agree": 0, "disagree": 0, "too_close_to_tell": 1}, "mean_difference": -0.025, "mean_absolute_difference_as_percent_of_the_mean_size": 16.1, "mean_absolute_difference_in_changes_between_atoms_as_percent_of_their_mean_size": 9.1}}, "median minutes for one hole on 32 CPUs, with each functional starting from the last one's orbitals": {"PBEsol": 14.9, "r²SCAN": 9.9, "LAK": 10.1}, "run_times": ["single points of the ground state in VASP, in PBEsol, then r²SCAN, then LAK, 2 runs (300 atoms): 1,669 to 2,150 s each on 32 vCPUs (AMD EPYC).", "single points with a core hole in VASP, in PBEsol, then r²SCAN, then LAK, 9 runs (300 atoms): 1,404 to 2,770 s each on 32 vCPUs (AMD EPYC, Intel Xeon)."]}